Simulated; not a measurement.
{"material": "amorphous As₁₅Ge₈S₆₈Te₉", "family": "infrared chalcogenide glasses", "design": {"base": "S", "second": "As", "second_percent": 15, "third": "Ge", "third_percent": 8, "fourth": "Te", "fourth_percent": 9}, "nominal_atomic_percent": {"As": 15.0, "Ge": 8.0, "S": 68.0, "Te": 9.0}, "method": "One cell of this glass, which learned potentials quenched from the melt and DFT then relaxed. One cell's values scatter about the glass's. The melts were cooled under a load, which was chosen to bring six trial glasses near their measured densities. So fast a quench leaves more disorder than a real glass has, and the composition may really crystallise or unmix. VASP then calculated the cells in r²SCAN+rVV10 at one k-point, without spin. A cell counts as relaxed if no force is over 0.15 eV/Å. A learned potential proposes how the ions follow a strain or a field, and directions in which it slides are pinned. That can leave one cell's modulus a fifth too high. The moduli are Voigt's averages, an upper bound. Neighbours are counted within 0.4 Å of the sum of their covalent radii but not across four-membered rings, and their means are over the atoms. The mean bond length averages each kind of bond's median. The formation energy is from the elements' crystals and molecules, whose runs had their own cutoff and k-meshes, with no correction. The electrons' responses are plain r²SCAN's. The spectrum is of independent electrons on a finer mesh, with the empty bands raised by HSE06's shift. Tauc's line is fitted where α is 100,000 to 400,000 per cm. The index is at 1550 nm, from that spectrum alone. The index leaves out the defects' absorption, below the Tauc gap or under 0.25 eV in r²SCAN. A nearly gapless cell's index can be a fifth from the others'.", "check_against_measurements": {"summary": "Against measurements on chalcogenide films and glasses, this method's mean error, and its root-mean-square error in a change, were: density 3% low and 4% (32 cases, and 1 with no value); Young's modulus 14% low and 20% (32 cases); index 7% high and 11% (18 cases); dielectric constant κ 4% high and 24% (8 cases, and 2 with no value); Tauc gap 22% low and 29% (27 cases). Over amorphous materials of all sorts, they were 1% high and 2% for 50 bond lengths, and 1% high and 13% for 53 coordination numbers. Between like materials the Tauc gap did no better than predicting no change. There were too few cases to judge dielectric constant κ. No formation energy or thermal conductivity was compared.", "properties": {"density": {"bar": "met", "least_change_taken_as_resolved": "10%"}, "Young's modulus": {"bar": "missed, with an error in a change of 20%, against a bar of 13% and 44% for predicting no change", "least_change_taken_as_resolved": "22%"}, "refractive index": {"bar": "missed, with an error in a change of 11%, against a bar of 3.5% and 22% for predicting no change", "least_change_taken_as_resolved": "13%"}, "mean bond length": {"bar": "missed, with an error in a change of 2.7% among films, against a bar of 2% and 22% for predicting no change", "least_change_taken_as_resolved": "4%"}, "mean coordination number": {"bar": "missed, with an error in a change of 13% (15% among films), against a bar of 10% and 69% for predicting no change", "least_change_taken_as_resolved": "17%"}}, "failed": {"Tauc gap, between like materials": "an error in a change of 29%, against a bar of 9% and 24% for predicting no change"}}, "atoms_in_the_cell": {"As": 14, "Ge": 8, "S": 66, "Te": 9}, "density_g_per_cm3": 3.064, "youngs_modulus_gpa": 14.464, "mean_coordination": 2.33, "mean_bond_length_angstrom": 2.26, "formation_energy_ev_per_atom": -0.04, "bulk_modulus_gpa": 10.06, "shear_modulus_gpa": 5.738, "failures": [], "structure_from_the_learned_potential": {"cubic_cell_side_angstrom": 13.876, "positions_angstrom": {"As": [[11.138, 9.686, 7.278], [4.762, 6.184, 10.734], [6.229, 12.895, 10.977], [6.192, 4.988, 6.432], [9.048, 12.046, 6.545], [12.037, 9.014, 11.901], [1.66, 5.102, 12.271], [6.29, 9.68, 5.722], [13.603, 2.24, 12.742], [2.983, 11.919, 9.206], [9.205, 6.401, 5.812], [0.862, 0.114, 5.763], [4.352, 0.95, 4.455], [7.968, 0.082, 3.934]], "Ge": [[7.797, 2.142, 13.329], [3.433, 4.136, 8.298], [11.703, 5.162, 3.05], [3.256, 4.168, 3.277], [12.82, 6.637, 5.766], [10.235, 3.455, 0.445], [0.066, 13.193, 13.421], [7.196, 9.105, 12.56]], "S": [[9.974, 1.619, 13.101], [6.777, 2.874, 11.508], [5.457, 9.761, 13.818], [9.754, 4.951, 11.522], [6.498, 6.96, 7.628], [1.311, 3.466, 13.8], [12.536, 8.418, 4.35], [0.772, 6.996, 7.068], [9.025, 10.294, 12.941], [2.206, 3.834, 6.466], [13.151, 1.629, 6.406], [5.575, 3.554, 8.138], [6.727, 9.476, 10.405], [0.94, 12.994, 8.952], [3.03, 11.049, 5.615], [2.984, 5.312, 5.227], [13.739, 7.733, 2.836], [4.182, 8.186, 13.485], [8.103, 3.857, 0.891], [5.967, 12.626, 8.659], [3.746, 8.156, 11.487], [8.44, 13.681, 10.605], [11.21, 5.027, 13.01], [10.867, 11.882, 7.936], [0.864, 9.024, 7.202], [2.799, 5.757, 1.75], [12.654, 7.969, 9.963], [3.857, 4.661, 12.148], [0.775, 7.953, 10.669], [9.715, 5.995, 3.618], [1.436, 9.766, 5.336], [6.466, 13.774, 5.556], [5.415, 3.895, 2.743], [4.639, 13.412, 2.729], [5.931, 6.969, 3.48], [10.304, 2.306, 8.648], [12.043, 12.204, 12.703], [2.447, 2.167, 3.278], [13.394, 13.406, 3.982], [0.826, 3.993, 10.355], [9.902, 13.649, 5.155], [11.098, 6.158, 7.081], [1.57, 12.097, 0.769], [9.714, 9.997, 5.583], [3.243, 6.23, 9.034], [4.219, 13.52, 8.12], [2.265, 2.749, 9.654], [12.544, 6.668, 1.553], [6.945, 0.255, 0.264], [5.047, 8.126, 6.771], [0.242, 8.355, 12.632], [8.383, 4.416, 6.605], [11.515, 3.122, 2.229], [5.932, 2.638, 4.254], [12.536, 11.062, 11.06], [3.496, 12.484, 11.249], [13.15, 0.978, 0.749], [13.273, 4.83, 4.571], [7.007, 8.641, 3.758], [0.341, 12.24, 7.149], [8.87, 6.735, 11.385], [7.435, 6.898, 12.939], [7.857, 11.784, 3.182], [4.553, 10.375, 4.41], [9.826, 8.638, 8.829], [1.033, 0.562, 11.86]], "Te": [[3.533, 7.649, 3.067], [8.418, 0.765, 8.375], [4.563, 0.672, 0.565], [4.916, 1.262, 11.235], [8.745, 10.659, 9.674], [10.184, 11.661, 2.46], [12.451, 1.273, 8.737], [0.243, 11.49, 2.7], [9.874, 9.335, 1.149]]}}, "structure_relaxed_by_dft": {"cubic_cell_side_angstrom": 13.842, "positions_angstrom": {"As": [[11.316, 9.935, 7.635], [4.815, 6.263, 10.632], [5.385, 12.51, 11.093], [6.24, 4.982, 6.369], [9.108, 11.965, 6.088], [12.171, 8.909, 12.036], [1.767, 5.123, 12.203], [6.484, 9.593, 5.67], [13.673, 2.255, 12.669], [2.679, 11.688, 8.9], [9.096, 6.441, 5.628], [0.756, 13.762, 5.628], [3.986, 1.267, 4.454], [8.097, 0.363, 4.124]], "Ge": [[7.689, 1.852, 13.551], [3.499, 4.149, 8.214], [11.683, 5.108, 3.052], [3.196, 4.402, 3.231], [12.742, 6.748, 5.73], [10.114, 3.265, 0.596], [0.115, 13.131, 13.311], [7.263, 9.16, 12.517]], "S": [[9.878, 1.334, 13.354], [6.854, 2.392, 11.539], [5.496, 9.819, 13.73], [9.685, 4.819, 11.61], [6.591, 6.893, 7.669], [1.485, 3.406, 13.694], [12.637, 8.421, 4.191], [0.689, 7.019, 7.111], [9.076, 10.374, 12.866], [2.245, 3.918, 6.388], [13.254, 1.712, 6.206], [5.644, 3.513, 8.057], [6.717, 9.525, 10.388], [0.696, 12.855, 8.834], [3.126, 11.019, 5.556], [2.932, 5.49, 5.188], [0.049, 7.52, 2.82], [4.223, 8.225, 13.397], [7.971, 3.713, 0.963], [5.6, 12.537, 8.761], [3.705, 8.166, 11.419], [8.528, 13.041, 10.706], [11.133, 4.797, 13.121], [10.571, 12.089, 8.089], [0.858, 9.05, 7.137], [2.748, 5.911, 1.63], [12.617, 7.73, 10.152], [3.959, 4.666, 11.998], [0.835, 7.94, 10.606], [9.813, 6.261, 3.476], [1.533, 9.73, 5.286], [6.724, 0.286, 5.784], [5.288, 3.992, 2.605], [4.226, 13.438, 2.974], [6.039, 7.015, 3.322], [10.232, 2.116, 8.701], [12.023, 12.197, 12.601], [2.309, 2.371, 3.291], [13.31, 13.223, 3.809], [0.883, 4.112, 10.265], [10.122, 13.79, 5.246], [10.934, 6.557, 7.011], [1.582, 11.936, 0.671], [10.254, 9.996, 5.634], [3.322, 6.264, 8.902], [3.885, 13.453, 8.169], [2.263, 2.8, 9.576], [12.673, 6.481, 1.516], [6.74, 0.028, 0.536], [5.214, 8.049, 6.677], [0.487, 8.401, 12.609], [8.442, 4.354, 6.283], [11.359, 3.004, 2.42], [5.792, 2.694, 4.115], [12.491, 10.959, 11.04], [3.183, 11.921, 11.124], [13.235, 0.991, 0.703], [13.085, 4.787, 4.732], [7.102, 8.704, 3.582], [13.79, 12.179, 7.052], [8.97, 6.668, 11.428], [7.494, 6.954, 12.928], [8.067, 11.864, 3.624], [4.715, 10.384, 4.434], [9.824, 8.997, 9.093], [1.065, 0.534, 11.723]], "Te": [[3.659, 7.738, 2.956], [8.402, 0.49, 8.656], [4.354, 0.487, 0.697], [4.755, 1.234, 11.374], [8.445, 10.973, 9.216], [10.255, 11.731, 2.48], [12.521, 1.472, 8.494], [0.171, 11.301, 2.514], [9.912, 9.45, 1.126]]}}, "run_times": ["melt and quench on a learned NEP in LAMMPS, and an anneal on PET-MAD-S 1.6, 6 runs (97 to 103 atoms): 1,048 to 1,669 s each on 4 vCPUs (AMD EPYC).", "r²SCAN+rVV10 relaxation in VASP, 6 runs (97 to 103 atoms): 543 to 2,961 s each on 16 vCPUs (AMD EPYC).", "r²SCAN response to a field in VASP, 3 runs (97 to 103 atoms): 1,596 to 4,800 s each on 16 vCPUs (AMD EPYC).", "r²SCAN+rVV10 force constants in VASP, 3 runs (97 to 103 atoms): 528 to 673 s each on 16 vCPUs (AMD EPYC, Intel Xeon).", "r²SCAN+rVV10 elastic constants in VASP, 5 runs (97 to 103 atoms): 878 to 2,196 s each on 16 vCPUs (AMD EPYC, Intel Xeon).", "HSE06 levels in VASP, 4 runs (97 to 103 atoms): 122 to 220 s each on 16 vCPUs (AMD EPYC, Intel Xeon).", "r²SCAN optical spectrum in VASP, 4 runs (97 to 103 atoms): 417 to 1,040 s each on 16 vCPUs (AMD EPYC, Intel Xeon).", "r²SCAN response to a field in VASP, with no result: 119 s on 16 vCPUs (AMD EPYC).", "r²SCAN+rVV10 elastic constants in VASP, with no result: 404 s on 16 vCPUs (AMD EPYC)."]}